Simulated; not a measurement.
{"series": "Ti(CH3CH(CH2)CH3)F3* + H* → TiF3* + CH3CH(CH3)CH3* (CH3CH(CH2)CH3 is isobutyl, C4H9), on the clean faces of conductors", "what_changes": "the face", "about": "These values are gathered from the members' own records, and the series may have further members that aren't given here. A pair of members is compared in the methods that have both. The methods disagree on it if two put it in opposite orders, each by more than any stated margin, and it's otherwise too close to tell if one is within that margin. Signs are counted likewise. A percentage is null where the mean size is within the margin. Agreement between methods doesn't show that they're right.", "quantities": [{"quantity": "the reaction's energy, in eV", "methods_and_checks": ["Plane-wave PAW DFT. rev-vdW-DF2 made the structures and vibrations, from starts that learned potentials proposed, and r²SCAN+rVV10, optB88-vdW and RPBE are single points on those structures. optB88-vdW is close kin to rev-vdW-DF2, so their agreement shows little, and RPBE has no dispersion, so it binds large fragments too weakly. A star marks what is adsorbed. Each fragment is alone in its cell on a clean face, where a film that grows is crowded and rough. Energies are electronic, with no zero-point energy unless they say so. Against 9 binding energies of H, O and small molecules on Ru, Rh and Ir, derived from measurements, the mean absolute error was 0.33 eV (29% of the mean size) in rev-vdW-DF2, 0.49 (43%) in r²SCAN+rVV10, 0.33 (29%) in optB88-vdW and 0.29 (25%) in RPBE. In rev-vdW-DF2, all of them were too strong. RPBE's error is mostly that of NH₃ and two alkanes, which it binds too weakly or not at all. In rev-vdW-DF2, 7 differences between them of over 0.2 eV (0.61 on average) were 25% off, and 100% had the right sign. So rev-vdW-DF2 missed our pass mark (0.2 eV and 25%, with differences under 50% off and 85% right in sign). Trends between faces are barely tested. No measured case had a halogen, a precursor or a large ligand, or was on Mo or a compound. In all 26 whole reactions that were checked against tabulated enthalpies (of metal halides, carbonyls and RuO₄), all four methods put the way from the gaseous precursor to the film too far uphill, by a mean 1.6 to 1.9 eV a molecule (47% to 57% of the mean size). Their spread doesn't show this error, and how it's shared among the steps is unknown."], "members": [{"member": "Al₃Ti(110)", "note": "TiF3* has a moment in r²SCAN+rVV10 that differs from rev-vdW-DF2's by over 2 μB, so that energy may include the slab's own magnetism.", "rev-vdW-DF2": 0.01, "r²SCAN+rVV10": -0.03, "optB88-vdW": -0.01, "RPBE": -0.49}, {"member": "γ-TiAl(110)", "note": "TiF3* has a moment, but r²SCAN+rVV10 would make the whole slab a magnet. So that method ran without spin, and its energy includes rev-vdW-DF2's change with spin, of -0.01 eV. TiF3* has a moment in RPBE that differs from rev-vdW-DF2's by over 2 μB, so that energy may include the slab's own magnetism.", "rev-vdW-DF2": 0.42, "r²SCAN+rVV10": 0.63, "optB88-vdW": 0.4, "RPBE": -0.01}], "agreement": {"margin": 0.05, "all methods but RPBE": {"on_each_member's_sign": {"agree": 1, "disagree": 0, "too_close_to_tell": 1}, "on_each_pair's_order": {"agree": 1, "disagree": 0}}, "all methods": {"on_each_member's_sign": {"agree": 0, "disagree": 0, "too_close_to_tell": 2}, "on_each_pair's_order": {"agree": 1, "disagree": 0}}, "r²SCAN+rVV10 against rev-vdW-DF2": {"on_each_member's_sign": {"agree": 1, "disagree": 0, "too_close_to_tell": 1}, "on_each_pair's_order": {"agree": 1, "disagree": 0}, "mean_difference": 0.085, "mean_absolute_difference_as_percent_of_the_mean_size": 58.1, "mean_absolute_difference_in_changes_between_members_as_percent_of_their_mean_size": 61.0}, "optB88-vdW against rev-vdW-DF2": {"on_each_member's_sign": {"agree": 1, "disagree": 0, "too_close_to_tell": 1}, "on_each_pair's_order": {"agree": 1, "disagree": 0}, "mean_difference": -0.02, "mean_absolute_difference_as_percent_of_the_mean_size": 9.3, "mean_absolute_difference_in_changes_between_members_as_percent_of_their_mean_size": 0.0}, "RPBE against rev-vdW-DF2": {"on_each_member's_sign": {"agree": 0, "disagree": 0, "too_close_to_tell": 2}, "on_each_pair's_order": {"agree": 1, "disagree": 0}, "mean_difference": -0.465, "mean_absolute_difference_as_percent_of_the_mean_size": 216.3, "mean_absolute_difference_in_changes_between_members_as_percent_of_their_mean_size": 17.1}}}, {"quantity": "the barrier, as the rise from the reactants to the highest of them, the top and the products, in eV", "methods_and_checks": ["Plane-wave PAW DFT. rev-vdW-DF2 made the structures and vibrations, from starts that learned potentials proposed, and r²SCAN+rVV10, optB88-vdW and RPBE are single points on those structures. optB88-vdW is close kin to rev-vdW-DF2, so their agreement shows little, and RPBE has no dispersion, so it binds large fragments too weakly. A star marks what is adsorbed. Each fragment is alone in its cell on a clean face, where a film that grows is crowded and rough. Energies are electronic, with no zero-point energy unless they say so. Against 15 barriers of small molecules on Ru, Rh, Ir and NiAl, derived from measurements (three are those of functionals that match molecular beams, one of them RPBE), the mean absolute error was 0.41 eV (46% of the mean size) in rev-vdW-DF2, 0.50 (55%) in r²SCAN+rVV10, 0.35 (39%) in optB88-vdW and 0.16 (18%) in RPBE. On average rev-vdW-DF2 put the 7 from the gas 0.56 eV (77%) too low, the 5 splittings on the surface 0.29 eV (31%) too low and the 3 recombinations 0.28 eV (22%) too high. In rev-vdW-DF2, 29 differences between them of over 0.2 eV (0.87 on average) were 58% off, and 86% had the right sign. So rev-vdW-DF2 missed our pass mark (0.2 eV and 25%, with differences under 50% off and 85% right in sign). RPBE met it. Trends between faces are barely tested. No measured case had a halogen, a precursor or a large ligand, or was on Mo or a silicide. In all 26 whole reactions that were checked against tabulated enthalpies (of metal halides, carbonyls and RuO₄), all four methods put the way from the gaseous precursor to the film too far uphill, by a mean 1.6 to 1.9 eV a molecule (47% to 57% of the mean size). Their spread doesn't show this error, and how it's shared among the steps is unknown."], "members": [{"member": "Al₃Ti(110)", "note": "TiF3* has a moment in r²SCAN+rVV10 that differs from rev-vdW-DF2's by over 2 μB, so that energy may include the slab's own magnetism.", "rev-vdW-DF2": 0.77, "r²SCAN+rVV10": 0.77, "optB88-vdW": 0.76, "RPBE": 0.44}, {"member": "γ-TiAl(110)", "note": "TiF3* has a moment, but r²SCAN+rVV10 would make the whole slab a magnet. So that method ran without spin, and its energy includes rev-vdW-DF2's change with spin, of -0.01 eV. TiF3* has a moment in RPBE that differs from rev-vdW-DF2's by over 2 μB, so that energy may include the slab's own magnetism. ", "rev-vdW-DF2": 1.24, "r²SCAN+rVV10": 1.35, "optB88-vdW": 1.23, "RPBE": 1.05}], "agreement": {"margin": 0.05, "all methods but RPBE": {"on_each_member's_sign": {"agree": 2, "disagree": 0}, "on_each_pair's_order": {"agree": 1, "disagree": 0}}, "all methods": {"on_each_member's_sign": {"agree": 2, "disagree": 0}, "on_each_pair's_order": {"agree": 1, "disagree": 0}}, "r²SCAN+rVV10 against rev-vdW-DF2": {"on_each_member's_sign": {"agree": 2, "disagree": 0}, "on_each_pair's_order": {"agree": 1, "disagree": 0}, "mean_difference": 0.055, "mean_absolute_difference_as_percent_of_the_mean_size": 5.5, "mean_absolute_difference_in_changes_between_members_as_percent_of_their_mean_size": 23.4}, "optB88-vdW against rev-vdW-DF2": {"on_each_member's_sign": {"agree": 2, "disagree": 0}, "on_each_pair's_order": {"agree": 1, "disagree": 0}, "mean_difference": -0.01, "mean_absolute_difference_as_percent_of_the_mean_size": 1.0, "mean_absolute_difference_in_changes_between_members_as_percent_of_their_mean_size": 0.0}, "RPBE against rev-vdW-DF2": {"on_each_member's_sign": {"agree": 2, "disagree": 0}, "on_each_pair's_order": {"agree": 1, "disagree": 0}, "mean_difference": -0.26, "mean_absolute_difference_as_percent_of_the_mean_size": 25.9, "mean_absolute_difference_in_changes_between_members_as_percent_of_their_mean_size": 29.8}}}]}